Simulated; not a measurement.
{"formula": "YMnS3", "space_group": "Pnma", "property": "magnetic ground state among collinear orders", "method": {"name": "r²SCAN", "program": "dft", "known_error": "On metals of V to Ni other than oxides and halides in our tests, it told rightly whether a magnet has a net moment or is an antiferromagnet in 82 of 96, made strong magnets' net moments 14% too large on average, and gave moments to 13 of 22 that have no magnetic order. Its competing phases and elements may have used one too. Put on one zero, their energies agreed within 0.13 meV per atom in nine of ten, but about one magnetic run in fifty ended in another state."}, "notes": ["The moments are spins alone, and a site's is that within a sphere whose radius is about 0.4 of its atom's shortest bond.", "A label such as S1 counts that element's sites, in the structure's order.", "The polarisation is averaged over about 0.1 eV.", "r²SCAN can give a metal moments that are too large, or that the real one lacks, and can choose the wrong order."], "caution": "Some of these results are doubtful; see the notes after them.", "structure": {"cell": {"a": 7.06, "b": 8.928, "c": 6.213}, "sites": [["Y", "4c", 0.1117, 0.25, 0.4582], ["Mn", "4a", 0, 0, 0], ["S", "4c", 0.4681, 0.25, 0.6303], ["S", "8d", 0.1735, 0.5576, 0.6848]], "relaxed_in": "r²SCAN", "starting_structure": "a calculated one from the Alexandria database"}, "values": {"magnetic_order": "ferromagnetic", "kind_of_order_is_decided_in_this_method": true, "net_moment_μB_per_formula_unit": 4.0, "magnetisation_T": 0.48, "site_moments_μB": {"Mn": 3.69, "S1": -0.04}, "spin_polarisation_at_fermi_level_percent": 100, "whole_band_gap_of_the_insulating_spin_eV": 1.54, "list_of_orders": [{"order": "parallel spins", "energy_meV_per_magnetic_atom": 0}, {"order": "spins opposed in half of the Mn–Mn pairs at 4.46 Å, none at 4.70 Å and none at 6.21 Å", "energy_meV_per_magnetic_atom": 5.6}, {"order": "spins opposed in half of the Mn–Mn pairs at 4.46 Å, 1/4 at 4.70 Å and half at 6.21 Å", "energy_meV_per_magnetic_atom": 9.2}, {"order": "spins opposed in none of the Mn–Mn pairs at 4.46 Å, half at 4.70 Å and none at 6.21 Å", "energy_meV_per_magnetic_atom": 10.9}, {"order": "spins opposed in none of the Mn–Mn pairs at 4.46 Å, all at 4.70 Å and none at 6.21 Å", "energy_meV_per_magnetic_atom": 49}]}, "ground_state": {"method": "r²SCAN", "program": "dft", "energy_above_hull_meV_per_atom": 15}, "notes_on_the_results": {"notes": ["By their coarse meshes of k-points, the list's energies can be several meV off.", "The pairs that S bridges at over 140° are Mn–S–Mn at 4.70 Å (141°).", "This is the lowest state found from 17 collinear starts. The list's distances and energies, per Mn, are from rougher runs with fewer k-points, on the structure relaxed from parallel spins. With the two compared states relaxed and with the full k-points, the best other state of short period (spins opposed in all of the pairs at 4.46 Å, none at 4.70 Å and none at 6.21 Å) lies 9.5 meV per Mn higher. An order that turns over less often, as with two layers up and two down, lies closer to parallel spins, at +4.7 meV per Mn with the full k-points, but isn't counted as the best other state. At least one more order whose period is longer than the shortest in its direction lies closer too, and isn't counted either. The gap depends on the magnetic order: on the k-points of the final runs in r²SCAN, an order with opposed spins at +9.5 meV per Mn has a gap of about 0.3 eV, where the given order has none. The list leaves out further states, from +11.0 up.", "It is a half-metal, with its gap in the minority spin.", "The ground state's bands, in r²SCAN, touch or overlap only slightly, and that functional can close a real gap."]}}